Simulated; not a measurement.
{"formula": "CsTmZnTe3", "space_group": "Cmcm", "property": "the band gap in LAK, TASK, mTASK or HLE17, semilocal stand-ins for a hybrid", "method": {"name": "a meta-GGA made for gaps, starting from the crystal as relaxed in r²SCAN+rVV10", "program": "VASP 6.6.1", "settings": {"functional": "mTASK"}, "run_in": "mTASK", "in_general": "Each meta-GGA is self-consistent on the ground state's structure and magnetic order, without spin–orbit coupling. In our tests against measured gaps, mean errors for s–p semiconductors and wide-gap insulators were: TASK +0.1 and −0.5 eV, mTASK +0.4 and +0.5, LAK −0.2 and −2.4, HLE17 −0.3 and −1.7, and r²SCAN −0.6 and −2.5. All were low for oxides with empty d shells, and TASK averaged −0.7 in oxides and fluorides. VASP gives the levels, and our own scripts find the band edges. Any check in GPAW calls Libxc through a wrapper of our own for LAK and HLE17, and makes some of its PAW files afresh.", "caveats": ["Our PAW files hold the 4f electrons of Tm in the core, as those of a trivalent ion, so its 4f moments and levels are left out unless a method treats that shell by name."]}, "structure": {"cell": {"a": 4.346, "b": 16.742, "c": 11.509}, "sites": [["Cs", "4c", 0, 0.2549, 0.25], ["Tm", "4a", 0, 0, 0], ["Zn", "4c", 0, 0.5401, 0.25], ["Te", "4c", 0, 0.9419, 0.25], ["Te", "8f", 0, 0.3784, 0.5547]], "relaxed_in": "r²SCAN+rVV10", "starting_structure": "a measured one from the Crystallography Open Database"}, "values": {"band_gap_in_mTASK_in_eV": 2.61, "excess_of_the_least_direct_gap_over_the_band_gap_in_mTASK_in_eV": 0}, "notes_on_the_results": {"notes": ["Band gap in mTASK, by VASP, on the structure that r²SCAN+rVV10 gave: 2.61 eV, direct, at Γ.", "Band gap in r²SCAN+rVV10 itself, by our DFT code in the ground state: 1.72 eV, direct, at Γ."]}, "run_times": {"this_calculation": ["VASP, mTASK ground state and band-edge search (12 atoms, 24 k-points): 3.4 min on 16 vCPUs (Intel Xeon)."]}}